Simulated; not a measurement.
{"formula": "Ag", "space_group": "P6_3/mmc", "property": "barrier to an atom's migration", "of": {"atom": "Ag", "mechanism": "vacancy", "path": "the easiest"}, "method": {"name": "r²SCAN in a supercell, on paths from nudged elastic bands in the learned potential PET-MAD", "program": "The DFT code, with UPET 0.3.1 and ASE 3.30 for the paths", "known_error": "For vacancies in eight pure metals in our tests, plain r²SCAN missed measured barriers by 0.12 eV on average."}, "notes": ["The barrier is the least energy, above the lowest form of one isolated vacancy, at which the hops that were found join into an endless path. The energy to make the vacancy, its binding to other defects, and zero-point motion are left out.", "The supercell has 48 atoms and repeats every 9.5 Å, with the crystal's lattice held. The vacancy is neutral, since the crystal is a metal.", "The potential's own figures, the neighbours at the saddle and the size corrections come from structures that the learned potential PET-MAD relaxed and DFT didn't. The potential was trained on r²SCAN.", "Each energy has its own size correction, for the strain between the defect and its periodic copies, which the potential finds in a cell of 288 atoms.", "The search follows a limited number of forms and hops, and can miss a lower path.", "Fixed settings of the search for hops, unless a run says otherwise: BFGS relaxes the defect's forms to 0.015 eV/Å or for 150 steps, whichever comes first. Each hop is first relaxed halfway along, in up to 5 of the roomiest ways past the atoms in between. Only hops that may bear on a barrier, and a few more, get a band, by one of those ways. Another way gets one only if its middle lies below that band's top, so a lower way can be missed. A band starts with 5 to 9 images between its ends, and has springs of 1 eV/Å² and the improved tangent. FIRE moves it to 0.3 eV/Å or for 25 steps, and then, with its top image climbing and looser limits for the others, to 0.04 eV/Å or for 80 steps. A band that passes a resting place is split there. A top image that hasn't settled is then moved on its own, by BFGS. A hop is given up if its ends relax to other places, if over 0.12 eV/Å is left on its top image, or if an atom jumps over 2.2 Å between images. In a larger cell BFGS relaxes each form and saddle to 0.01 eV/Å or for 110 steps, with a saddle kept from moving along its unstable mode, or along its band if none is found. It counts as lost there if its fastest atom's distance to one of its 4 nearest neighbours changes by over 0.3 Å. Any band still running 120 minutes into the search is stopped, and so is any relaxation at 180 minutes.", "Fixed settings of the denser bands in PET-MAD: up to 12 hops that still have no saddle, and may decide the easiest path or the barrier that was asked for, get such bands from two starts, and keep the lower. Those have 7 to 35 images between their ends, whatever number the run has set, and springs of 5 eV/Å². FIRE moves them whole for up to 250 steps, and only then do their top images climb, by BFGS. They are given up 220 minutes into the search, and in this potential the search's other two limits on time are 180 minutes longer than usual.", "Fixed settings of DFT's correction of a hop: it takes up to 10 quasi-Newton steps, which start from the potential's force constants and move no atom over 0.2 Å. They end once the next is predicted to change the energy by under 0.02 eV, or 0.06 after the last that is allowed, and that change is added. A saddle whose first forces reach 0.15 eV/Å (rms) is also tested by a step off it, if any step is left."], "structure": {"cell": {"a": 2.898, "c": 4.764}, "sites": [["Ag", "2c", "1/3", "2/3", 0.25]], "relaxed_in": "r²SCAN", "starting_structure": "a measured one from the Crystallography Open Database"}, "values": {"barrier_eV": 0.56, "path_crosses_the_crystal": "in the ab plane", "hops_calculated_in_DFT": [{"between": "two Ag sites", "length_Å": 2.9, "direction": "along a", "saddle_above_the_lowest_form_eV": 0.56}, {"between": "two Ag sites", "length_Å": 2.91, "saddle_above_the_lowest_form_eV": 0.6}], "neighbours_of_the_moving_atom": {"at_the_limiting_saddle": "4 Ag at 2.62 to 2.72 Å", "nearest_other_atom_there": "Ag at 3.09 Å", "nearest_Ag_there_had_they_not_moved": "2.35 to 2.67 Å", "nearest_Ag_when_it_is_on_its_lattice_site": "12 at 2.90 Å"}, "size_correction_in_the_barrier_eV": -0.02, "by_the_learned_potential_alone": {"barrier_eV": 0.53, "energies_along_the_limiting_hop_without_size_correction_eV": [0.0, 0.17, 0.44, 0.55, 0.44, 0.18, 0.0], "limiting_hop_bows_by_Å": 0.2}}, "ground_state": {"method": "r²SCAN", "program": "dft", "energy_above_hull_meV_per_atom": 4, "magnetic_order": "none"}, "notes_on_the_results": {"notes": ["For the lowest vacancy, the limiting saddle and the other saddle, DFT's energy is that of a structure which the potential relaxed and DFT didn't, since DFT's forces on it were already small.", "On the potential's vacancy and saddle, r²SCAN found forces of 0.02 eV/Å (rms), for which the change from relaxing, under 0.02 eV, was only estimated.", "Of 3 candidate hops, the potential has a finished band for 2. Those with no finished band include one of 4.11 Å, whose roughly relaxed middle lies at 2.59 eV.", "Joining hops into one network in all three directions takes 0.60 eV, by a calculation that rests partly on structures which only the potential relaxed.", "In the supercell the potential has 0.55 eV for the saddle that limits its own easiest path, and on the same structures, with no atom moved, a second potential, PET-OMat, has 0.59 eV.", "The remaining notes are on the crystal's structure and ground state.", "r²SCAN puts another form of this element lower, and its energy above the hull is measured from that."]}, "run_times": {"this_property": ["The learned potential PET-MAD, relaxations and nudged elastic bands for a vacancy's hops, then single points of the smaller cell in PET-OMat (47 atoms, at least 2 paths, minima and saddles relaxed again with 287 atoms): 77 s on 16 vCPUs (AMD EPYC).", "The learned potential PET-MAD, finite-difference Hessian to precondition DFT's steps, 3 runs (47 atoms): 26 to 40 s each on 4 vCPUs, summing to 95 s.", "r²SCAN single point, 3 runs (47 atoms, 80 k-points): 37 to 59 s each on 16 vCPUs (AMD EPYC), summing to 2.5 min.", "Together these used 67 vCPU-minutes."]}}